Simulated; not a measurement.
{"material": "amorphous C₇₀Si₃₀ at 2.686 g/cm³", "nominal_atomic_percent": {"C": 70.0, "Si": 30.0}, "how_its_cells_were_made": "Learned potentials (NEPs) cooled 6 melts of about 100 atoms (starting temperature 3900 to 4400 K) at 8.5 to 39 K/ps, at the stated density. Of several coolings of each, the amorphous one of lowest energy was annealed by the learned potential PET-MAD. The amorphous ones were 2 from NEP89. VASP, in r²SCAN+rVV10 without spin, then relaxed each glass's atoms at 0 K. Springs hindered gas molecules from forming while it was hot. The density is an input. So fast a quench leaves far more dangling bonds than a real film has, and the composition may really crystallise or unmix.", "cell": "Number 2 of 2. One cell's values scatter about the glass's.", "atoms_in_the_cell": {"C": 70, "Si": 30}, "structure": {"method": "A learned potential's quench, last relaxed in r²SCAN+rVV10 by our DFT code.", "cubic_cell_side_angstrom": 10.134, "positions_angstrom": {"C": [[2.05, 6.77, 4.09], [9.8, 7.28, 0.06], [8.88, 6.71, 6.12], [0.41, 3.53, 7.28], [3.49, 5.66, 0.67], [8.22, 4.17, 2.69], [2.81, 5.62, 4.47], [3.93, 4.15, 8.38], [3.43, 0.16, 6.22], [1.8, 3.14, 7.55], [9.21, 5.29, 6.22], [9.85, 4.11, 0.13], [5.9, 9.6, 5.83], [6.9, 6.2, 4.11], [7.24, 9.33, 9.19], [5.48, 0.17, 1.67], [2.63, 8.12, 4.15], [7.04, 6.6, 0.05], [8.22, 8.72, 4.73], [6.15, 7.26, 4.69], [9.36, 1.24, 4.48], [1.79, 9.19, 3.86], [9.62, 2.65, 6.81], [8.25, 6.28, 3.92], [3.8, 1.61, 5.95], [4.12, 3.73, 3.92], [4.79, 7.17, 4.59], [7.61, 3.57, 7.97], [8.61, 7.46, 7.32], [0.64, 1.99, 4.22], [8.55, 8.83, 7.19], [4.16, 5.94, 4.44], [4.97, 2.6, 3.99], [2.6, 4.3, 7.86], [4.09, 9.93, 0.95], [5.83, 5.99, 9.91], [4.05, 8.41, 4.49], [8.78, 9.79, 1.52], [4.81, 7.58, 1.22], [8.72, 7.29, 4.88], [6.06, 7.84, 1.86], [6.91, 3.98, 3.16], [7.33, 2.11, 0.57], [4.14, 2.43, 0.83], [8.94, 0.84, 8.43], [9.46, 1.3, 7.07], [2.47, 7.88, 0.75], [0.83, 6.54, 3.42], [4.89, 4.87, 3.98], [8.72, 9.44, 5.93], [4.36, 9.19, 5.83], [6.24, 5.03, 3.73], [6.65, 8.65, 4.79], [4.9, 1.6, 4.95], [7.21, 7.27, 1.32], [2.7, 4.09, 4.27], [0.16, 4.94, 7.01], [4.72, 6.31, 0.64], [8.29, 9.67, 8.34], [6.06, 0.82, 5.19], [3.73, 8.48, 1.01], [9.16, 0.6, 5.86], [8.96, 5.27, 3.22], [6.29, 2.67, 3.29], [0.24, 5.25, 3.25], [1.37, 1.46, 0.22], [0.55, 8.93, 3.3], [0.14, 7.67, 2.91], [5.66, 1.26, 8.38], [2.35, 6.45, 0.8]], "Si": [[5.59, 9.1, 3.18], [6.25, 4.3, 6.87], [7.16, 0.06, 0.72], [2.12, 1.49, 8.56], [1.14, 3.61, 3.19], [2.17, 2.58, 5.47], [1.02, 8.51, 9.87], [9.16, 9.88, 3.36], [4.26, 7.98, 7.51], [5.76, 2.02, 1.62], [7.35, 2.0, 8.85], [3.39, 3.93, 0.1], [4.23, 1.09, 9.56], [5.09, 5.72, 8.2], [10.03, 0.34, 0.09], [8.96, 7.86, 1.57], [8.55, 3.34, 1.16], [2.1, 0.87, 3.64], [2.83, 1.13, 1.48], [1.76, 10.06, 6.84], [5.91, 9.58, 7.87], [4.77, 2.6, 7.36], [9.01, 4.54, 8.63], [0.7, 5.78, 0.11], [1.24, 3.23, 0.77], [1.98, 8.04, 7.82], [8.48, 6.73, 9.02], [1.5, 5.81, 7.91], [8.24, 3.67, 6.0], [7.49, 1.88, 4.58]]}}, "density": {"method": "It's an input.", "g_per_cm3": 2.69}, "pressure": {"method": "The static pressure at that density, in r²SCAN+rVV10 by our DFT code.", "known_error": "It was within 1.5 GPa of VASP's in 19 films. It depends on the quench, and isn't a prediction of a deposited film's stress.", "gpa": 3.6}, "thermal_conductivity": {"method": "Calculated by the harmonic theory of Allen and Feldman, in r²SCAN+rVV10 without spin, by our plane-wave PAW DFT code. That relaxed the cell's atoms again at its volume, to 0.003 eV/Å, and found its force constants by perturbation theory, at 500 eV and the k-point (¼, ¼, ¼). They were interpolated to 4×4×4 wavevectors. The long-ranged forces of the Born charges are left out in this cell, where the filled and empty levels at that k-point, which may be a defect's, lie within 0.5 eV, and the levels there are smeared by 0.05 eV. A mode's diffusivity sums its couplings to the others by the heat flux, and we gave that sum's delta function a Gaussian's standard deviation of 2 meV, which is four spacings of the lower half of the modes. The modes have Bose–Einstein statistics, and the structure is frozen at every temperature. Anharmonicity, the long free paths of sound waves, any electrons' heat and a film's interfaces are left out.", "known_error": "It failed its check, and can read far too low. For 17 films of silicon nitride, silicon and carbon at room temperature, it gave a median 0.7 of the measured value, and 0.4 to 1.0 for eight in ten. It told them apart no better than one constant does. Hydrogenated silicon came out at a third of the measured value, and a bulk diamond-like carbon at under a tenth. Three carbon films read 0.8 to 1.5 at room temperature, and 0.4 to 0.9 at 100 K.", "cautions": ["Some of these results are doubtful; see the notes after them."], "at_300_k_w_per_m_k": 1.17, "along_x_y_and_z_at_300_k_w_per_m_k": [1.37, 1.4, 0.753], "by_temperature_w_per_m_k": {"100 K": 0.438, "150 K": 0.704, "200 K": 0.909, "250 K": 1.06, "300 K": 1.17, "400 K": 1.32, "500 K": 1.41, "600 K": 1.46}, "notes_on_the_results": {"cautions": ["In this cell, halving or doubling the Gaussian changes the value at 100 K by 14%."]}}, "notes_on_the_results": {"remarks": ["4 of the 6 melts ended with crystallites or stacked layers, and are left out."]}, "run_times": ["r²SCAN+rVV10 relaxation, perturbation theory and Allen–Feldman sums in our DFT code (100 atoms): 406 s on 16 vCPUs (AMD EPYC)."]}